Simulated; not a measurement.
{"formula": "Co6GaAl5", "space_group": "Cmmm", "property": "surface energy and work function", "of": {"face": "(0 2 1)", "terminations": ["half a plane of Co, with Ga at 0.34 Å beneath it as cut", "half a plane of Co, with Al at 0.34 Å, Co at 0.69 Å, Al at 1.04 Å, Co at 1.37 Å, Al at 1.72 Å, Co at 2.06 Å, Al at 2.39 Å, Co at 2.75 Å and Al at 3.09 Å beneath it as cut"]}, "method": {"name": "r²SCAN on a slab", "program": "dft", "known_error": "In our r²SCAN tests on four faces of Fe and Ni, work functions were 0.25 to 1.0 eV too low, and Fe's mean surface energy matched measurement; other magnets' are untested."}, "notes": ["The slab was started in the crystal's magnetic order, and no other was tried at the face.", "The surface stress is rough: in our test on one face of a metal, it went from 0.8 to 1.9 N/m with the mesh and the thickness.", "The moments are sizes, for each element's outermost atoms, however deep those lie. Each is within a sphere whose radius is about 0.4 of its atom's shortest bond, so a change in that bond at the face changes the value by that alone.", "The cut leaves half of one plane on each side, and a face that ends in a whole plane can have very different values.", "The cut breaks 31.5 Co–Al (2.45 to 2.47 Å), 21.0 Co–Co (2.81 to 2.89 Å), 12.0 Al–Al (2.81 to 2.89 Å), 10.5 Co–Ga (2.46 Å) and 6.0 Ga–Al (2.81 to 2.82 Å) bonds per nm², for the two new faces together.", "The slab's two sides differ, so its energy and stress are their means, and any pair of numbers is in the order of the terminations.", "The slab is bare and stoichiometric. A learned potential (PET-OMat) chose its cut and starting positions, from which r²SCAN relaxed it, with its middle held. A reconstruction may have been missed, and no other thickness was tried.", "The remaining notes are on the crystal's structure and ground state.", "r²SCAN can give a metal moments that are too large, or that the real one lacks, and can choose the wrong order."], "caution": "The crystal's structure or ground state is in some doubt; see the notes after the results.", "structure": {"cell": {"a": 4.032, "b": 12.099, "c": 5.622}, "sites": [["Co", "4k", 0, 0, 0.2498], ["Co", "8n", 0, 0.3334, 0.2501], ["Ga", "2b", 0.5, 0, 0], ["Al", "2c", 0.5, 0, 0.5], ["Al", "4i", 0, 0.1678, 0], ["Al", "4j", 0, 0.1669, 0.5]], "relaxed_in": "r²SCAN", "starting_structure": "a calculated one from the Alexandria database", "slab": {"atoms": 72, "thickness_A": 12.4, "surface_cell": {"a": 8.06, "b": 8.46, "gamma": 102.6}}}, "values": {"mean_surface_energy_J_per_m2": 2.6, "work_function_eV": [4.51, 4.38], "mean_tensile_surface_stress_averaged_over_directions_N_per_m": 1.9, "outer_atoms_move_out_from_slab_middle_A": [{"Co": -0.17}, {"Co": -0.17}], "moment_within_spheres_of_topmost_atoms_μB": [{"Co": 1.84}, {"Co": 1.83}], "their_moment_within_spheres_in_the_crystal_μB": [{"Co": 0.62}, {"Co": 0.62}]}, "ground_state": {"method": "r²SCAN", "program": "dft", "energy_above_hull_meV_per_atom": 0, "magnetic_order": "antiferromagnetic"}, "notes_on_the_results": {"notes": ["Another cut of this face gives 2.62 J/m², as the mean of its two sides.", "Another cut of this face gives 2.64 J/m².", "The remaining notes are on the crystal's structure and ground state.", "In its magnetic order, a distortion strains the crystal by up to 1.5%, which is averaged out in the structure that is given."]}, "run_times": {"this_property": ["The learned potential PET-OMat, first guess at the structure, which DFT may not use (24 atoms): 8 s on 4 vCPUs (AMD EPYC).", "The learned potential PET-OMat, screening and relaxations of candidate slabs, 4 runs: from 43 s (at most 96 atoms, 1 face) to 2.8 min (at most 96 atoms, 10 faces) on 16 vCPUs, summing to 5.8 min.", "r²SCAN relaxation in a fixed cell, 6 runs (spin-polarised, cell with vacuum, 5 steps): from 92 s (48 atoms, 35 k-points) to 18 min (72 atoms, 25 k-points) on 16 vCPUs (Intel Xeon), summing to 46 min.", "r²SCAN single point, 9 runs (spin-polarised): from 46 s (24 atoms, 770 k-points) to 16 min (72 atoms, 49 k-points, cell with vacuum) on 16 vCPUs, summing to 62 min.", "Together these used 30 vCPU-hours.", "These runs were for 6 cuts of its faces together."]}}